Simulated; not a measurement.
{"material": "amorphous Al₅₅B₂₆Si₁₉ oxynitride with 5% N", "nominal_atomic_percent": {"Al": 21.52, "B": 10.17, "N": 3.04, "O": 57.83, "Si": 7.43}, "how_its_cells_were_made": "The learned potential PET-MAD-S 1.6 cooled 6 melts of about 98 atoms (starting temperature 3200 to 4200 K) at 87 to 110 K/ps, with its pressure corrected to DFT's, to 45% of their starting temperature, and then to 300 K in a few ps. VASP, in r²SCAN+rVV10 without spin, then relaxed each glass's atoms and volume at 0 K. Springs kept the hot anions from pairing. So fast a quench leaves more disorder than a real glass has, and the composition may really crystallise or unmix.", "caution": "Some of these results are doubtful; see the notes after them.", "cell": "Number 4 of 6. One cell's values scatter about the glass's.", "atoms_in_the_cell": {"Al": 21, "B": 10, "N": 3, "O": 56, "Si": 7}, "structure": {"method": "A learned potential's quench, last relaxed in r²SCAN+rVV10 by our DFT code.", "cubic_cell_side_angstrom": 10.418, "positions_angstrom": {"Al": [[0.6, 6.09, 3.14], [6.67, 2.18, 2.97], [7.26, 8.11, 3.56], [2.24, 8.73, 3.19], [6.26, 4.98, 3.26], [9.05, 1.51, 3.78], [9.11, 4.38, 2.38], [8.66, 7.18, 7.71], [1.28, 0.83, 3.34], [6.18, 0.17, 8.49], [5.42, 2.57, 6.94], [9.35, 0.15, 9.59], [3.97, 0.23, 1.7], [5.21, 7.58, 1.78], [3.59, 8.02, 7.96], [9.82, 3.59, 9.7], [10.02, 5.71, 5.64], [5.89, 0.27, 4.86], [1.17, 0.57, 5.94], [2.47, 4.91, 9.13], [3.69, 1.65, 4.28]], "B": [[7.13, 5.56, 6.07], [10.19, 1.98, 1.14], [5.27, 8.9, 10.17], [8.15, 2.16, 7.85], [3.89, 7.59, 5.17], [6.94, 9.07, 6.21], [2.25, 3.69, 3.0], [6.77, 6.79, 9.75], [10.23, 8.28, 4.2], [0.24, 5.75, 0.31]], "N": [[1.69, 5.79, 0.12], [2.06, 4.98, 2.8], [2.4, 2.4, 3.22]], "O": [[6.1, 5.96, 6.92], [7.17, 2.67, 7.08], [3.59, 6.11, 7.99], [10.2, 1.21, 2.28], [4.43, 3.94, 6.69], [2.48, 0.45, 4.78], [10.37, 7.1, 7.32], [9.44, 2.76, 7.88], [3.59, 3.65, 9.41], [4.86, 0.64, 3.27], [6.5, 5.47, 9.77], [6.94, 5.09, 4.85], [3.72, 8.14, 3.91], [10.13, 3.36, 1.21], [1.4, 1.88, 7.02], [1.05, 3.83, 8.72], [7.4, 4.76, 1.73], [4.03, 6.2, 5.3], [3.92, 1.35, 0.42], [9.73, 5.09, 3.92], [4.43, 9.06, 0.97], [2.03, 8.33, 8.54], [6.32, 10.18, 6.76], [7.92, 8.37, 6.68], [8.33, 2.97, 3.18], [8.42, 5.77, 6.55], [3.93, 8.34, 6.29], [0.8, 9.42, 6.45], [0.01, 1.21, 4.74], [0.45, 7.1, 4.67], [0.64, 9.26, 3.75], [6.42, 8.93, 4.89], [10.22, 1.59, 10.24], [5.18, 1.7, 8.55], [9.98, 9.26, 8.71], [4.12, 6.25, 1.5], [4.79, 9.03, 8.83], [6.32, 9.96, 10.17], [0.53, 4.36, 6.21], [7.75, 7.4, 9.13], [8.09, 3.33, 9.93], [5.86, 7.58, 0.06], [1.73, 7.34, 2.27], [7.01, 1.21, 1.58], [2.37, 10.22, 2.26], [8.75, 9.86, 0.62], [6.23, 6.77, 3.01], [5.5, 3.42, 3.27], [6.74, 9.01, 2.16], [8.91, 8.23, 3.96], [9.77, 5.38, 9.78], [10.08, 5.88, 1.61], [7.98, 0.93, 8.55], [5.69, 3.23, 0.37], [4.9, 1.58, 5.58], [7.39, 0.98, 4.23]], "Si": [[0.65, 8.54, 7.77], [2.55, 6.07, 1.55], [0.56, 3.19, 7.29], [7.29, 10.15, 1.12], [4.53, 2.5, 9.94], [6.96, 4.19, 0.21], [4.53, 5.52, 6.71]]}}, "density": {"method": "The volume that VASP's r²SCAN+rVV10 gave after the learned potential's quench.", "known_error": "It was 4% from the measured density (root mean square) in 45 oxide glasses and dense films.", "g_per_cm3": 2.66}, "thermal_conductivity": {"method": "Calculated by the harmonic theory of Allen and Feldman, in r²SCAN+rVV10 without spin, by our plane-wave PAW DFT code. That relaxed the cell's atoms again at its volume, to 0.003 eV/Å, and found its force constants by perturbation theory, at 500 eV and Γ. They were interpolated to 4×4×4 wavevectors, with the long-ranged forces of the Born charges. A mode's diffusivity sums its couplings to the others by the heat flux, and we gave that sum's delta function a Gaussian's standard deviation of 1.7 meV, which is four spacings of the lower half of the modes. The modes have Bose–Einstein statistics, and the structure is frozen at every temperature. Anharmonicity, the long free paths of sound waves, any electrons' heat and a film's interfaces are left out.", "known_error": "It usually reads low, and it failed its check on films. For about 55 bulk oxide glasses at room temperature, it gave a median 0.8 of the measured value, and 0.65 to 1.1 for eight in ten. About a quarter of those were measured as diffusivities, which we multiplied by our own heat capacities. For 19 oxide and nitride films the median was 0.8 too, but that range was 0.5 to 1.6, and it predicted the changes between one laboratory's films no better than assuming none. In–Zn and In–Ga–Zn oxides read 0.45 to 0.75, and no oxide of Hf or Zr could be checked. Other temperatures are nearly unchecked, and the cold values can be much lower still, as Si₃N₄'s was at 100 K.", "at_300_k_w_per_m_k": 1.03, "along_x_y_and_z_at_300_k_w_per_m_k": [1.03, 1.06, 1.01], "by_temperature_w_per_m_k": {"100 K": 0.459, "150 K": 0.672, "200 K": 0.831, "250 K": 0.947, "300 K": 1.03, "400 K": 1.15, "500 K": 1.22, "600 K": 1.26}}, "dielectric_response": {"method": "Perturbation theory in r²SCAN+rVV10 by our DFT code, on a shifted 2×2×2 mesh, with the ions' part from the harmonic modes at Γ. One soft mode can dominate that part in a cell.", "known_error": "These weren't themselves checked against measurements. In 356 oxide cells both constants were a median 2% above those of a method in VASP, whose static constant erred by about 25% against measured oxides. That one was 1.6 to 1.8 times too high for five of nine films with much La or Zr, and only 0.4 to 0.6 of the four highest measured constants, those of Nb₂O₅, SrTa₂O₆, LaLuO₃ and a bismuth borate.", "electronic_dielectric_constant": 2.58, "static_dielectric_constant": 6.54, "mean_born_charges_e": {"Al": 2.8, "B": 2.12, "N": -1.98, "O": -1.71, "Si": 3.14}}, "notes_on_the_results": {"caution": ["In this cell, as last relaxed in r²SCAN+rVV10 by our DFT code, boron has only two neighbours within 2 Å at 1 of 10 sites. The learned potential's fast quench often leaves such atoms, which a real glass needn't have. In r²SCAN+rVV10, cells with them typically have a harmonic mode at 1,800 to 2,100 cm⁻¹, which cells without them lack."]}, "run_times": ["r²SCAN+rVV10 relaxation, perturbation theory with a field and Allen–Feldman sums in our DFT code (97 atoms): 308 s on 16 vCPUs (AMD EPYC)."]}